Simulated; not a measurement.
{"formula": "PtSiSb", "space_group": "Pbca", "property": "Seebeck coefficient against doping and temperature", "of": {"carriers": "electrons"}, "method": {"name": "Boltzmann equation at a constant relaxation time, on HSE06's bands with spin–orbit coupling, as our own script fitted them to its levels and r²SCAN's", "program": "The DFT code and BoltzTraP2 26.3.1", "known_error": "In our tests on 16 doped crystals with gaps under 1 eV in r²SCAN, it missed 66 measured coefficients by 20 μV/K in the median, and nine in ten by under 70. Our checks add no k-points between the lines that a note describes, so a value can occasionally be off by several times what they show, above all where many bands cross near an edge, as in a supercell."}, "notes": ["In an intermetallic compound of a transition metal, HSE06 can make the gap far too wide.", "The undoped values hang on the gap, and the coefficient above all on the assumption that electrons and holes have the same relaxation time. At 300 K they hold only for a perfect crystal, since a real one's defects can outnumber so few carriers.", "Each mass is that of one parabolic band with as many electrons and the same conductivity or Seebeck coefficient. Those are of the electrons alone, and count the undoped crystal's own among them.", "The values without an axis are for grains of all orientations side by side.", "While one sign of carrier conducts, the coefficient depends on how the relaxation time changes with energy, and not on its length. The second set of values has scattering in proportion to the density of states, which in doped crystals missed measurements by more, nearly always falling short, and sometimes had the wrong sign.", "Doping only moves the Fermi level in the static crystal's bands, which is crude at 10²¹ per cm³. Phonon drag and polarons are left out, and whether the crystal can be so doped or so heated isn't calculated."], "caution": "Some of these results are doubtful; see the notes after them.", "structure": {"cell": {"a": 6.358, "b": 6.375, "c": 11.552}, "sites": [["Pt", "8c", 0.0114, 0.1188, 0.1064], ["Si", "8c", 0.1449, 0.7344, 0.5739], ["Sb", "8c", 0.1161, 0.0066, 0.3271]], "relaxed_in": "r²SCAN", "starting_structure": "a measured one from the Crystallography Open Database"}, "values": {"net_doping_per_cm3": [1e+18, 1e+19, 1e+20, 1e+21], "seebeck_coefficient_microvolt_per_K": {"300 K": [-490, -292, -107, -48], "600 K": [60, -319, -176, -84], "900 K": [120, -11, -221, -114]}, "seebeck_coefficient_with_scattering_by_density_of_states_microvolt_per_K": {"300 K": [-470, -274, -90, 11], "600 K": [null, -304, -141, 4], "900 K": [null, -112, -167, -18]}, "seebeck_coefficient_by_axis_microvolt_per_K": {"a": {"300 K": [-488, -290, -104, -24], "600 K": [-54, -328, -167, -44], "900 K": [63, -62, -200, -68]}, "b": {"300 K": [-493, -296, -111, -46], "600 K": [74, -321, -182, -81], "900 K": [109, -21, -226, -111]}, "c": {"300 K": [null, null, null, -96], "600 K": [283, -275, -203, -149], "900 K": [241, 119, -276, -178]}}, "conductivity_over_relaxation_time_1e18_per_ohm_m_s": {"300 K": [0.046, 0.46, 4.5, 38], "600 K": [0.19, 0.47, 4.4, 37], "900 K": [1.3, 1.3, 4.3, 36]}, "conductivity_over_relaxation_time_by_axis_1e18_per_ohm_m_s": {"a": {"300 K": [0.079, 0.78, 7.6, 47], "600 K": [0.26, 0.77, 7.1, 43], "900 K": [1.7, 1.8, 6.4, 39]}, "b": {"300 K": [0.044, 0.44, 4.4, 43], "600 K": [0.2, 0.47, 4.4, 40], "900 K": [1.3, 1.3, 4.4, 38]}, "c": {"300 K": [null, null, 1.5, 26], "600 K": [0.12, 0.18, 1.6, 29], "900 K": [0.9, 0.79, 2.0, 30]}}, "undoped_seebeck_coefficient_microvolt_per_K": {"300 K": 357, "600 K": 199, "900 K": 134}, "undoped_seebeck_coefficient_with_scattering_by_density_of_states_microvolt_per_K": {"300 K": null, "600 K": null, "900 K": null}, "undoped_seebeck_coefficient_by_axis_microvolt_per_K": {"a": {"300 K": 68, "600 K": 92, "900 K": 78}, "b": {"300 K": 436, "600 K": 209, "900 K": 123}, "c": {"300 K": null, "600 K": 377, "900 K": 252}}, "undoped_conductivity_over_relaxation_time_1e18_per_ohm_m_s": {"300 K": 0.0015, "600 K": 0.2, "900 K": 1.3}, "undoped_conductivity_over_relaxation_time_by_axis_1e18_per_ohm_m_s": {"a": {"300 K": 0.0017, "600 K": 0.26, "900 K": 1.7}, "b": {"300 K": 0.0018, "600 K": 0.21, "900 K": 1.3}, "c": {"300 K": null, "600 K": 0.14, "900 K": 0.93}}, "undoped_carriers_of_each_sign_per_cm3": {"300 K": 9900000000000000.0, "600 K": 1.6e+18, "900 K": 1.2e+19}, "fermi_level_above_the_conduction_band_bottom_eV": {"300 K": [-0.09, -0.02, 0.07, 0.36], "600 K": [-0.18, -0.1, 0.05, 0.34], "900 K": [-0.18, -0.15, 0.0, 0.31]}, "conductivity_mass_in_electron_masses": {"300 K": [0.61, 0.61, 0.62, 0.73], "600 K": [0.63, 0.64, 0.65, 0.76], "900 K": [0.67, 0.67, 0.68, 0.79]}, "seebeck_mass_in_electron_masses": {"300 K": [0.97, 0.96, 0.84, 1.6], "600 K": [0.87, 0.87, 0.84, 1.5], "900 K": [0.93, 0.93, 0.95, 1.4]}, "highest_power_factor_over_relaxation_time_1e10_W_per_m_K2_s": {"300 K": 9.0, "600 K": 27, "900 K": 46}, "doping_at_that_power_factor_per_cm3": {"300 K": 1e+21, "600 K": 1e+21, "900 K": 1e+21}, "seebeck_coefficient_at_that_power_factor_microvolt_per_K": {"300 K": -48, "600 K": -84, "900 K": -114}, "with_a_coefficient_of_at_least_100_microvolt_per_K": {"highest_power_factor_over_relaxation_time_1e10_W_per_m_K2_s": {"300 K": 5.7, "600 K": 15}, "doping_at_that_power_factor_per_cm3": {"300 K": 5e+19, "600 K": 4e+20}, "seebeck_coefficient_at_that_power_factor_microvolt_per_K": {"300 K": -161, "600 K": -100}}, "gap_of_these_bands_eV": 0.4}, "ground_state": {"method": "r²SCAN", "program": "dft", "energy_above_hull_meV_per_atom": 0, "magnetic_order": "none"}, "notes_on_the_results": {"notes": ["The bands are r²SCAN's, corrected by a fit to HSE06's own levels at 35 k-points. Near the edges the fit misses a point that is left out of it by about 4 meV, on average.", "The bands have a gap of 0.40 eV, against a gap of 0.23 eV in r²SCAN with spin–orbit coupling. HSE06 was made self-consistent on a thin k-mesh, which can widen a narrow gap by about 0.05 eV.", "Within 0.3 eV of their bottom, the conduction bands have minima at Γ (one valley).", "The sums count the calculated bands' states within 1.2 eV of the band edges, with BoltzTraP2's limit on the Fermi function's argument (fd._FD_XMAX) set to 60. For the second set, our script finds the mean squared velocity at each energy in bins of 0.005 meV, on up to eight randomly shifted k-meshes.", "BoltzTraP2 interpolated the bands from 708 k-points that symmetry leaves distinct, and misses further points near the edges by about 3 meV. The crystal's lattice planes lie up to 11.6 Å apart, so each k-point near a band edge was put on a line of 12 across the zone, at right angles to those planes. As a check, the sums were repeated with lines of half as many, and with a Fourier series that is smoother from one line to the next, each time with other random shifts. That changes the given tables of Seebeck coefficients and conductivities by 5% or less, with a coefficient's size taken as at least 86 μV/K and at most 500. Any that it changes by over 5%, or doesn't give, is null, as is an axis's coefficient wherever its conductivity is. So is any mass or power factor that rests on one, or itself changes by over 10%, or whose best doping isn't settled.", "The undoped crystal's own electrons and holes change the coefficient by 10 μV/K or more up to 10¹⁹ per cm³ at 600 K and up to 10²⁰ at 900 K, and the second set's often at heavier doping and lower temperature too. Those values, of which some even have their sign reversed, hang on the gap, and on giving electrons and holes the same relaxation time.", "The highest power factor is sought among the dopings of 10¹⁷ to 10²¹ per cm³ that give the coefficient the carriers' own sign, and leave the Fermi level within 0.5 eV of the gap. At 300, 600 and 900 K it is still rising at one of those limits. At 300 and 600 K its coefficient is under 100 μV/K in size, so the carriers' own conduction of heat would leave a poor thermoelectric.", "The remaining notes are on the crystal's structure and ground state.", "The ground state's band edges weren't searched for again with spin–orbit coupling, so its gap with that may be too wide.", "Without spin–orbit coupling, a narrow gap in r²SCAN of a compound of Sb, Te, Hg or Tl can be too wide as well as too narrow."]}, "run_times": {"this_property": ["r²SCAN+SOC single point with band energies, 13 runs (24 atoms, 48 k-points): from 28 s (bands at 8 k-points) to 91 s (bands at 51 k-points) on 16 vCPUs (AMD EPYC), summing to 14 min.", "Gaussian-process model of a hybrid's correction to the bands, 3 runs: 2 s each on 4 vCPUs (AMD EPYC), summing to 6 s.", "HSE06+SOC single point with band energies, 5 runs (24 atoms, 8 k-points, bands at 6 k-points, light settings): 1.7 to 1.9 min each on 32 vCPUs (AMD EPYC), summing to 9.3 min.", "r²SCAN+SOC single point with band energies, 7 runs (24 atoms, 48 k-points): from 64 s to 2.2 min (both of those: bands at 46 k-points) on 16 vCPUs (Intel Xeon), summing to 10 min.", "BoltzTraP2, band interpolation and Boltzmann transport, 3 runs (24 atoms, 13 bands): from 14 s (708 irreducible k-points) to 22 s (634 irreducible k-points) on 4 vCPUs (AMD EPYC), summing to 56 s.", "BoltzTraP2, band interpolation and search for valleys (24 atoms, 13 bands, 389 irreducible k-points): 7 s on 4 vCPUs (AMD EPYC).", "Together these used 11 vCPU-hours."]}}